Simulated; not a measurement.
{"formula": "Er", "space_group": "P6_3/mmc", "property": "relaxed structure and ground state", "method": {"name": "vdW-DF3-opt2", "program": "VASP 6.6.1", "in_general": "The crystal is relaxed with density functional theory in VASP, a plane-wave PAW code, using vdW-DF3-opt2, a nonlocal van der Waals functional, with spin. DFT starts from a learned potential's guess (PET-MAD or PET-OMat) where that lies near the starting structure, and from the starting structure too where the guess goes far. A few collinear magnetic orders are tried wherever a moment survives, and the relaxation keeps the starting symmetry unless such an order lowers it. All this is at 0 K, for perfectly ordered crystals, without zero-point energy, spin–orbit coupling or a Hubbard U. VASP gives the energies, forces and stresses, and our own optimiser moves the atoms and the cell, with the stress corrected for the finite cutoff.", "caveats": ["Holding 4f in the core can leave false steps in formation energy against La and Lu, which keep it in the valence. We haven't measured them in vdW-DF3-opt2. A frozen 4f shell overstates the lanthanides' contraction. In our r²SCAN tests against measured cells, insulators' volumes were typically 2% too large with Pr or Nd and 1 to 2% too small with Dy to Tm, against 0.5% too large with Y, La or Lu.", "Our PAW files hold the 4f electrons of Er in the core, as those of a trivalent ion, so its 4f moments and levels are left out unless a method treats that shell by name."]}, "notes": ["Er is calculated as trivalent, with its 4f electrons held in the core, so their moment and levels are left out.", "Holding 4f in the core can leave false steps in formation energy against La and Lu, which keep it in the valence. We haven't measured them in vdW-DF3-opt2. A frozen 4f shell overstates the lanthanides' contraction. In our r²SCAN tests against measured cells, insulators' volumes were typically 2% too large with Pr or Nd and 1 to 2% too small with Dy to Tm, against 0.5% too large with Y, La or Lu."], "values": {"volume_Å3_per_atom": 29.47, "density_g_per_cm3": 9.43, "formation_energy_eV_per_atom": 0.0, "band_gap_eV": 0.0, "magnetic_order_without_4f_moments": "none"}, "structure": {"cell": {"a": 3.527, "c": 5.472}, "sites": [["Er", "2c", "1/3", "2/3", 0.25]], "relaxed_in": "vdW-DF3-opt2", "starting_structure": "a measured one from the Crystallography Open Database", "before_relaxation": {"space_group": "P6_3/mmc", "cell": {"a": 3.559, "c": 5.587}, "sites": [["Er", "2c", "1/3", "2/3", 0.25]]}}, "measured": ["Measured at an unlisted temperature: a = 3.559 Å and c = 5.587 Å (Spedding et al., Acta Crystallographica, 1956; COD 9010995). The relaxed volume is 3.8% smaller."], "notes_on_the_results": {"notes": ["Relaxed Er: space group P6_3/mmc, 2 atoms in the primitive cell, 29.47 Å³ per atom, 9.43 g/cm³", "Neighbours: Er has 12 Er (6 at 3.41 and 6 at 3.53 Å) [anticuboctahedron].", "Formation energy: 0.000 eV per atom, from hcp Er (space group P6_3/mmc).", "Magnetism: no moments. No lower state came from starting with parallel or opposed spins. Er's 4f moment is left out, since its 4f electrons are held in the core.", "Band gap (vdW-DF3-opt2): none, so it is a metal. The density of states at the Fermi level, averaged over about 0.1 eV, is 1.68 per eV per atom."]}, "run_times": {"this_calculation": ["VASP, vdW-DF3-opt2 single point, 7 runs (light settings): from 10 s (2 atoms, 100 k-points, spin-polarised) to 64 s (4 atoms, 504 k-points, spin-polarised) on 16 vCPUs, summing to 3.4 min.", "The learned potential PET-OMat, finite-difference Hessian to precondition DFT's relaxation, 2 runs (2 atoms): 8 s each on 4 vCPUs (Intel Xeon).", "VASP, vdW-DF3-opt2 relaxation, 2 runs (2 atoms, 3 steps): 32 s (847 k-points) and 54 s (2,250 k-points) on 16 vCPUs (Intel Xeon).", "VASP, vdW-DF3-opt2 single point with band energies (2 atoms, 847 k-points, bands at 174 k-points): 22 s on 16 vCPUs (AMD EPYC).", "Together these used 84 vCPU-minutes."]}}